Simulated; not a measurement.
{"formula": "YNiRh4Ga2", "space_group": "P4/mmm", "property": "altermagnetism and spin splitting", "method": {"name": "r²SCAN", "program": "dft", "known_error": "Its classing of a given order agreed with a second analysis for all 137 antiferromagnets in our tests, so it is as sure as the calculated order and structure."}, "notes": ["The remaining notes are on the crystal's structure and ground state.", "r²SCAN can give a metal moments that are too large, or that the real one lacks, and can choose the wrong order."], "values": {"is_altermagnet": false, "largest_spin_moment_within_a_sphere_μB": 1.05}, "structure": {"cell": {"a": 4.317, "c": 6.296}, "sites": [["Y", "1a", 0, 0, 0], ["Ni", "1d", 0.5, 0.5, 0.5], ["Rh", "4i", 0, 0.5, 0.2764], ["Ga", "1b", 0, 0, 0.5], ["Ga", "1c", 0.5, 0.5, 0]], "relaxed_in": "r²SCAN", "starting_structure": "a calculated one from the Open Quantum Materials Database"}, "ground_state": {"method": "r²SCAN", "program": "dft", "energy_above_hull_meV_per_atom": 50, "magnetic_order": "antiferromagnetic"}, "notes_on_the_results": {"notes": ["In the calculated order, spins are parallel out to 6.11 Å, and opposed in all of the Ni–Ni pairs at 6.30 Å and in all at 7.63 Å. The real crystal's pattern can be another.", "It isn't an altermagnet, since a translation takes one spin's atoms to the other's, which makes the two spins' bands the same at every k-point. None of the orders that were searched is one."]}}